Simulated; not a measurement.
{"formula": "Gd2O3", "space_group": "Ia-3", "property": "lattice thermal conductivity", "of": {"temperature_K": 300}, "method": {"name": "the phonons' Boltzmann equation with three-phonon, four-phonon and isotope scattering but none by spins, and wave-like tunnelling between branches, on forces from r²SCAN", "program": "The DFT code, phono3py 4.13 and FourPhonon 1.3, with our own scripts for the force constants and the isotopes' scattering", "known_error": "In our test of r²SCAN near 300 K on 44 crystals that are bonded in three dimensions, it lay typically 13% above single crystals' measured values and 50% above polycrystals', and one in ten was off by a factor of 2. None of those was a metal or a magnet, or held hydrogen. Our tests used an earlier version of our scripts."}, "notes": ["The conductivity is a mean over directions, for the perfect lattice as it is at 0 K, whether or not that survives to this temperature.", "The force constants were fitted to the forces in 36 randomly displaced supercells, with Born charges found by perturbation theory with PBEsol, on the crystal as relaxed in that.", "The strongest bonds set the cubic forces' share, which says little of a loosely held atom.", "The carriers' medians are weighted by the heat that each mode carries, and that of the free path needn't be the product of the other two. These medians follow whichever modes still carry the heat, so more scattering can raise them.", "Branches are counted from the lowest at each wavevector.", "The phonons' mesh has 125 wavevectors, and a listed mode's share of the heat is that of all its equivalent wavevectors together. The modes nearest Γ also stand for the longer waves that the mesh misses, so their shares, and those of the lowest frequencies, depend on the mesh.", "Tunnelling between branches is in the conductivity, and is left out of the shares of the heat and of the medians. Tunnelling isn't calculated again for any figure in grains, with one isotope or without four-phonon scattering.", "The grains' walls are taken to scatter every phonon.", "The heat capacity and the diffusivity too are the vibrations' alone.", "Wavevectors q are in the reciprocal axes of the conventional cell.", "The remaining notes are on the crystal's structure and ground state.", "The gap in r²SCAN is typically 20 to 30% too narrow, by our tests.", "r²SCAN can choose the wrong magnetic order, or give one to a crystal that really has none."], "caution": "The crystal's structure or ground state is in some doubt; see the notes after the results.", "values": {"conductivity_W_per_m_K": 11, "isotopically_pure_conductivity_W_per_m_K": 11, "conductivity_in_100_nm_grains_W_per_m_K": 5.1, "lattice_thermal_diffusivity_mm2_per_s": 4.9, "isochoric_heat_capacity_MJ_per_m3_K": 2.2, "heat_carriers": {"median_free_path_nm": 140, "median_speed_km_per_s": 2.6, "median_lifetime_ps": 50, "percent_of_heat_capacity_that_carries_half_the_heat": 0.62}, "frequency_below_which_heat_is_carried_cm-1": {"50%": 45, "90%": 106}, "percent_of_heat_by_frequency_cm-1": {"0 to 40": 32, "40 to 60": 35, "60 to 80": 17, "80 to 100": 3, "100 to 120": 4, "120 to 140": 3, "over 140": 4}, "percent_of_heat_by_branch": {"1": 29, "2": 23, "3": 24, "4": 1, "5": 1, "6": 5, "7 to 120": 17}, "modes_that_carry_the_most_heat": [{"branch": 3, "at": "q = (1/5, 1/5, 0)", "equivalent_wavevectors": 12, "frequency_cm-1": 46, "speed_km_per_s": 5.2, "lifetime_ps": 55, "percent_of_heat": 16.5}, {"branch": 1, "at": "q = (1/5, 1/5, 0)", "equivalent_wavevectors": 12, "frequency_cm-1": 22, "speed_km_per_s": 2.4, "lifetime_ps": 180, "percent_of_heat": 12.5}, {"branch": 2, "at": "q = (1/5, 1/5, 0)", "equivalent_wavevectors": 12, "frequency_cm-1": 26, "speed_km_per_s": 3.0, "lifetime_ps": 87, "percent_of_heat": 8.7}, {"branch": 1, "at": "q = (2/5, 1/5, 1/5)", "equivalent_wavevectors": 24, "frequency_cm-1": 40, "speed_km_per_s": 2.6, "lifetime_ps": 58, "percent_of_heat": 6.5}, {"branch": 2, "at": "q = (2/5, 1/5, 1/5)", "equivalent_wavevectors": 24, "frequency_cm-1": 41, "speed_km_per_s": 2.5, "lifetime_ps": 48, "percent_of_heat": 5.0}, {"branch": 3, "at": "q = (2/5, 0, 0)", "equivalent_wavevectors": 6, "frequency_cm-1": 63, "speed_km_per_s": 4.9, "lifetime_ps": 43, "percent_of_heat": 4.9}, {"branch": 6, "at": "q = (2/5, 1/5, 1/5)", "equivalent_wavevectors": 24, "frequency_cm-1": 78, "speed_km_per_s": 3.8, "lifetime_ps": 18, "percent_of_heat": 4.4}, {"branch": 1, "at": "q = (2/5, 2/5, 0)", "equivalent_wavevectors": 12, "frequency_cm-1": 42, "speed_km_per_s": 2.2, "lifetime_ps": 58, "percent_of_heat": 2.2}], "heat_capacity_weighted_anharmonic_linewidth_percent_of_frequency": 1.5, "cubic_forces_at_classical_thermal_displacements_percent_of_harmonic": 15, "four_phonon_percent_of_heat_carrying_phonons_scattering": 2, "tunnelling_percent_of_conductivity": 7}, "measured": ["Measured: thermal conductivity 0.1 W/(cm K)."], "structure": {"cell": {"a": 10.801}, "sites": [["Gd", "8a", 0, 0, 0], ["Gd", "24d", 0.2814, 0, 0.25], ["O", "48e", 0.0993, 0.1408, 0.6293]], "relaxed_in": "r²SCAN", "starting_structure": "a measured one from the Crystallography Open Database"}, "ground_state": {"method": "r²SCAN", "program": "dft", "energy_above_hull_meV_per_atom": 0, "magnetic_order": "ferrimagnetic", "kind_of_order_is_decided_in_this_method": false}, "notes_on_the_results": {"notes": ["The isotopes' scattering is by Tamura's formula, with each atom's density of modes from our own sum over 8,333 wavevectors, in place of phono3py's widths.", "The forces are those of its ferrimagnetic order at 0 K. Its spins then have less symmetry than the crystal, so the fit averages the force constants over their domains, and misses the harmonic forces by 1.3%. Heat that the spins carry is left out, and so is their scattering of phonons. In our test at 300 K, MnF₂, MnO and MnTe, and NiO and Fe₂O₃ with a U, came out at 0.7 to 1.4 times their measured conductivities, but Cr₂O₃ at 3.4 times.", "The conductivity may not be converged, since the mesh of phonons has only 125 wavevectors.", "The conductivity would be 2% higher without four-phonon scattering, and 1% higher in the relaxation-time approximation.", "Our own correction for the longest sound waves, which phono3py's mesh samples poorly, gives 19% of the conductivity.", "A separate calculation of its harmonic spectrum, by frozen waves, found no imaginary mode at its own wavevectors.", "The remaining notes are on the crystal's structure and ground state.", "The magnetic order is undecided, since the lowest states are too close to rank with confidence. Its opposed Gd moments are equal, as in an antiferromagnet, and it counts as ferrimagnetic only because no symmetry relates their sites."]}, "run_times": {"this_property": ["Drawing of randomly displaced supercells: 2 s on 4 vCPUs (AMD EPYC).", "r²SCAN single point, 34 runs (spin-polarised): from 2.9 min (120 atoms, 4 k-points) to 2.5 h (200 atoms, 2 k-points) on 16 vCPUs, summing to 18 h.", "r²SCAN single point, 6 runs (200 atoms, 4 k-points, spin-polarised): 8.1 to 21 min each on 32 vCPUs, summing to 82 min.", "PBEsol single point, 2 runs (40 atoms, spin-polarised): 51 s (3×3×3 k-mesh) and 90 s (72 k-points) on 16 vCPUs (Intel Xeon).", "PBEsol relaxation (40 atoms, 3×3×3 k-mesh, spin-polarised, 7 steps): 1.7 min on 16 vCPUs (AMD EPYC).", "PBEsol single point with band energies, 2 runs (40 atoms, 72 k-points, spin-polarised): 1.7 min (bands at 8 k-points) and 2.1 min (bands at 38 k-points) on 16 vCPUs (AMD EPYC).", "PBEsol DFPT permittivity and Born charges with their ground state (40 atoms, 3×3×3 k-mesh, spin-polarised): 19 min on 16 vCPUs (AMD EPYC).", "phono3py and FourPhonon, phonon Boltzmann transport with three-phonon scattering and randomly sampled four-phonon processes, after a fit of force constants to given forces (40 atoms, 125 three-phonon q-points): 4.1 min on 16 vCPUs (AMD EPYC).", "Together these used 343 vCPU-hours."]}}